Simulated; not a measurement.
{"formula": "BiAs3S6", "space_group": "P2_1/m", "property": "Seebeck coefficient against doping and temperature", "of": {"carriers": "holes"}, "method": {"name": "Boltzmann equation at a constant relaxation time, on r²SCAN's bands with spin–orbit coupling and without rVV10", "program": "The DFT code and BoltzTraP2 26.3.1", "known_error": "In our tests on 18 doped crystals with gaps under 1 eV in r²SCAN, it missed 76 measured coefficients by 24 μV/K in the median, and nine in ten by under 100. Our checks add no k-points between the lines that a note describes, so a value can occasionally be off by several times what they show, above all where many bands cross near an edge, as in a supercell."}, "notes": ["Each mass is that of one parabolic band with as many holes and the same conductivity or Seebeck coefficient. Those are of the holes alone, and count the undoped crystal's own among them.", "The values without an axis are for grains of all orientations side by side. In so low a symmetry the axes are the conductivity's principal ones, which are found anew at each doping and temperature.", "While one sign of carrier conducts, the coefficient depends on how the relaxation time changes with energy, and not on its length. The second set of values has scattering in proportion to the density of states, which in doped crystals missed measurements by more, nearly always falling short, and sometimes had the wrong sign.", "The highest power factor is sought among the dopings of 10¹⁷ to 10²¹ per cm³ that give the coefficient the carriers' own sign, and leave the Fermi level within 0.5 eV of the gap.", "Doping only moves the Fermi level in the static crystal's bands, which is crude at 10²¹ per cm³. Phonon drag and polarons are left out, and whether the crystal can be so doped or so heated isn't calculated."], "caution": "Some of these results are doubtful; see the notes after them.", "structure": {"cell": {"a": 11.305, "b": 3.684, "c": 11.521, "beta": 108.84}, "sites": [["Bi", "2e", 0.1751, 0.25, 0.0098], ["As", "2e", 0.3634, 0.25, 0.4468], ["As", "2e", 0.6052, 0.25, 0.1347], ["As", "2e", 0.9177, 0.25, 0.6611], ["S", "2e", 0.1402, 0.25, 0.4805], ["S", "2e", 0.2471, 0.25, 0.8016], ["S", "2e", 0.5612, 0.25, 0.4012], ["S", "2e", 0.603, 0.25, 0.9392], ["S", "2e", 0.7458, 0.25, 0.7227], ["S", "2e", 0.9775, 0.25, 0.1246]], "relaxed_in": "r²SCAN+rVV10", "starting_structure": "a calculated one from the Alexandria database"}, "values": {"net_doping_per_cm3": [1e+18, 1e+19, 1e+20, 1e+21], "seebeck_coefficient_microvolt_per_K": {"300 K": [577, 380, 190, 29], "600 K": [649, 454, 258, 83], "900 K": [91, 481, 307, 130]}, "seebeck_coefficient_with_scattering_by_density_of_states_microvolt_per_K": {"300 K": [526, 329, 143, 9], "600 K": [601, 409, 214, 44], "900 K": [-219, 402, 260, 83]}, "seebeck_coefficient_by_axis_microvolt_per_K": {"best conducting": {"300 K": [582, 385, 194, 32], "600 K": [654, 459, 263, 89], "900 K": [-3, 481, 315, 140]}, "second": {"300 K": [563, 366, 175, 21], "600 K": [635, 438, 242, 66], "900 K": [322, 476, 285, 102]}, "third": {"300 K": [604, 407, 214, 33], "600 K": [669, 475, 277, 90], "900 K": [240, 494, 324, 142]}}, "conductivity_over_relaxation_time_1e18_per_ohm_m_s": {"300 K": [0.028, 0.28, 2.7, 16], "600 K": [0.021, 0.21, 2.0, 14], "900 K": [0.044, 0.17, 1.6, 12]}, "conductivity_over_relaxation_time_by_axis_1e18_per_ohm_m_s": {"best conducting": {"300 K": [0.047, 0.47, 4.6, 29], "600 K": [0.037, 0.37, 3.5, 25], "900 K": [0.089, 0.3, 2.9, 23]}, "second": {"300 K": [0.031, 0.3, 2.8, 13], "600 K": [0.02, 0.2, 1.9, 11], "900 K": [0.027, 0.15, 1.4, 9.4]}, "third": {"300 K": [0.0069, 0.07, 0.71, 5.9], "600 K": [0.0063, 0.063, 0.62, 4.9], "900 K": [0.014, 0.055, 0.53, 4.4]}}, "undoped_seebeck_coefficient_microvolt_per_K": {"600 K": -294, "900 K": -209}, "undoped_seebeck_coefficient_with_scattering_by_density_of_states_microvolt_per_K": {"600 K": -575, "900 K": -408}, "undoped_seebeck_coefficient_by_axis_microvolt_per_K": {"best conducting": {"600 K": -403, "900 K": -290}, "second": {"600 K": -216, "900 K": -114}, "third": {"600 K": 404, "900 K": 291}}, "undoped_conductivity_over_relaxation_time_1e18_per_ohm_m_s": {"600 K": 0.0017, "900 K": 0.047}, "undoped_conductivity_over_relaxation_time_by_axis_1e18_per_ohm_m_s": {"best conducting": {"600 K": 0.0036, "900 K": 0.1}, "second": {"600 K": 0.0011, "900 K": 0.026}, "third": {"600 K": 0.00044, "900 K": 0.012}}, "undoped_carriers_of_each_sign_per_cm3": {"600 K": 2.6e+16, "900 K": 8.9e+17}, "fermi_level_below_the_valence_band_top_eV": {"300 K": [-0.11, -0.05, 0.02, 0.15], "600 K": [-0.28, -0.16, -0.04, 0.13], "900 K": [-0.45, -0.3, -0.12, 0.11]}, "conductivity_mass_in_electron_masses": {"300 K": [1.0, 1.0, 1.1, 1.8], "600 K": [1.3, 1.3, 1.4, 2.1], "900 K": [1.7, 1.7, 1.8, 2.3]}, "seebeck_mass_in_electron_masses": {"300 K": [1.9, 1.9, 1.9, 0.96], "600 K": [1.7, 1.7, 1.7, 1.4], "900 K": [1.7, 1.7, 1.7, 1.7]}, "highest_power_factor_over_relaxation_time_1e10_W_per_m_K2_s": {"300 K": 9.9, "600 K": 16, "900 K": 22}, "doping_at_that_power_factor_per_cm3": {"300 K": 1e+20, "600 K": 3e+20, "900 K": 5e+20}, "seebeck_coefficient_at_that_power_factor_microvolt_per_K": {"300 K": 163, "600 K": 182, "900 K": 174}, "gap_of_these_bands_eV": 0.9}, "ground_state": {"method": "r²SCAN+rVV10", "program": "dft", "energy_above_hull_meV_per_atom": 59, "magnetic_order": "none"}, "notes_on_the_results": {"notes": ["The undoped crystal's own electrons and holes change the coefficient by 10 μV/K or more up to 10¹⁹ per cm³ at 900 K, and the second set's often at heavier doping and lower temperature too. Those values hang on the gap, and on giving electrons and holes the same relaxation time. r²SCAN usually makes a gap too narrow. HSE06 gives these bands a gap of 1.26 eV.", "The bands have a gap of 0.90 eV, against a gap of 1.00 eV without spin–orbit coupling.", "Within 0.3 eV of their top, the valence bands have maxima at a point near k = (0.5, 0.15, −0.5) (2 valleys) and at a point near k = (0, 0.1, 0.5) (2 valleys, 0.20 eV lower). Here k is in the reciprocal axes of the conventional cell. Valleys with a barrier of under 15 meV between them count as one. Where two bands cross, the interpolation can make the crossing look like a valley.", "The sums count the calculated bands' states within 1.2 eV of the band edges, with BoltzTraP2's limit on the Fermi function's argument (fd._FD_XMAX) set to 60. For the second set, our script finds the mean squared velocity at each energy in bins of 0.005 meV, on up to eight randomly shifted k-meshes.", "BoltzTraP2 interpolated the bands from 605 k-points that symmetry leaves distinct, and misses further points near the edges by about 1 meV. The crystal's lattice planes lie up to 10.9 Å apart, so each k-point near a band edge was put on a line of 12 across the zone, at right angles to those planes. As a check, the sums were repeated with lines of half as many, and with a Fourier series that is smoother from one line to the next, each time with other random shifts. That changes the given tables of Seebeck coefficients and conductivities by 2% or less, with a coefficient's size taken as at least 86 μV/K and at most 500.", "The undoped values hang on the gap, and the coefficient above all on the assumption that electrons and holes have the same relaxation time. At 600 K they hold only for a perfect crystal, since a real one's defects can outnumber so few carriers. At 300 K so few carriers cross the gap that they aren't given.", "The remaining notes are on the crystal's structure and ground state.", "Spin–orbit coupling narrows the gap in r²SCAN+rVV10 little, if at all. In our tests on such compounds of Pb, Bi or Po, that gap was typically 20 to 30% narrower than HSE06's, which may itself be too wide."]}, "run_times": {"this_property": ["r²SCAN single point (20 atoms, 24 k-points): 9 s on 4 vCPUs (AMD EPYC).", "r²SCAN single point (20 atoms, 90 k-points): 8 s on 16 vCPUs (AMD EPYC).", "r²SCAN single point with band energies, 2 runs (20 atoms, 24 k-points): 8 s (bands at 20 k-points) and 13 s (bands at 59 k-points) on 16 vCPUs (AMD EPYC).", "r²SCAN+SOC single point with band energies, 4 runs (20 atoms, 24 k-points): from 25 s (bands at 30 k-points) to 98 s (bands at 127 k-points) on 16 vCPUs (AMD EPYC), summing to 4.6 min.", "r²SCAN+SOC single point with band energies, 2 runs (20 atoms, 24 k-points): 91 s (bands at 115 k-points) and 2.9 min (bands at 116 k-points) on 16 vCPUs (Intel Xeon).", "BoltzTraP2, band interpolation and Boltzmann transport, 3 runs (20 atoms, 14 bands): from 11 s to 12 s (both of those: 605 irreducible k-points) on 4 vCPUs (AMD EPYC), summing to 34 s.", "BoltzTraP2, band interpolation and search for valleys (20 atoms, 14 bands, 380 irreducible k-points): 2 s on 4 vCPUs (Intel Xeon).", "Together these used 2.6 vCPU-hours."]}}